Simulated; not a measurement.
{"formula": "Rb3SrMg2F9", "space_group": "P-3m1", "property": "refractive index and optical absorption", "method": {"name": "r²SCAN by independent particles, moved to HSE06's gap, without excitons, local fields, phonons or spin–orbit coupling", "program": "dft", "known_error": "In our tests on 54 crystals with direct gaps over 1.2 eV, it missed the refractive index measured below the gap by 3% on average, while Abbe numbers were about a quarter too high, and absorption near the edge was often only half the measured."}, "notes": ["The onsets rest on HSE06's gap, which is too narrow in such halides, and leave out excitons, which lower a real edge and so take back part of that error. In our tests on five, that gap lay from 1.5 eV under the measured edge of absorption to 0.3 above it.", "The remaining notes are on the crystal's structure and ground state.", "The gap of a halide in r²SCAN is typically 25 to 35% too narrow, by our tests."], "values": {"refractive_index_at_long_wavelengths": 1.44, "electronic_permittivity": 2.09, "refractive_index_at_589_nm": 1.45, "birefringence_at_long_wavelengths": 0.002, "birefringence_at_589_nm": 0.003, "abbe_number": 110, "onset_of_direct_absorption_at_1_per_μm_eV": 9.16, "onset_above_band_gap_eV": 0.24, "onset_of_direct_absorption_at_10_per_μm_eV": 9.87, "direct_absorption_at_589_nm_per_μm": 0, "efficiency_of_an_ideal_solar_cell_0.5_μm_thick_by_direct_absorption_percent": 0.0}, "structure": {"cell": {"a": 5.988, "c": 7.463}, "sites": [["Rb", "1a", 0, 0, 0], ["Rb", "2d", "1/3", "2/3", 0.3224], ["Sr", "1b", 0, 0, 0.5], ["Mg", "2d", "1/3", "2/3", 0.8506], ["F", "3e", 0.5, 0, 0], ["F", "6i", 0.1799, 0.8201, 0.6928]], "relaxed_in": "r²SCAN", "starting_structure": "a calculated one from the Alexandria database"}, "ground_state": {"method": "r²SCAN", "program": "dft", "energy_above_hull_meV_per_atom": 28, "magnetic_order": "none"}, "notes_on_the_results": {"notes": ["Every transition is moved up by 1.28 eV, which makes the least direct gap 9.00 eV, as in HSE06. The band gap in HSE06 is 8.93 eV, and without phonons nothing is absorbed between the two.", "The transition across r²SCAN's least direct gap, at Γ, is weak: its Kane energy 2|p|²/m is 0.38 eV, as a mean over polarisations (0.56 across c and 0.00 along c). That is summed over the 3 transitions within about 0.03 eV of the lowest. The first transition at that point whose mean Kane energy is 1 eV or more lies 0.17 eV higher.", "Up to 16 eV, the mean ε₂, smoothed by 0.1 eV, has a peak of 2.5 at 12.9 eV."]}, "run_times": {"this_property": ["HSE06 single point with band energies (15 atoms, 36 k-points, bands at 3 k-points): 28 s on 16 vCPUs (Intel Xeon).", "r²SCAN single point with independent-particle optics (15 atoms, 100 k-points, 124 bands, k·p interpolation between the k-points): 69 s on 4 vCPUs (Intel Xeon).", "r²SCAN single point with independent-particle optics (15 atoms, 100 k-points, 1 k-point for the optics, 44 empty bands): 8 s on 4 vCPUs (AMD EPYC).", "Together these used 13 vCPU-minutes."]}}